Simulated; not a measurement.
{"formula": "LiNbO3", "space_group": "C2/c", "property": "orbital make-up of the electronic states", "method": {"name": "r²SCAN, with Löwdin's projections of the states", "program": "our DFT code", "known_error": "In our tests on 61 crystals, our DFT code and VASP agreed within 0.05 eV on a centre and 1 point on a share nine times in ten, but another choice of orbitals often changes a share by 10 to 60% of itself, and typically moves a centre by 0.1 eV, or by 0.3 for an early metal's d and 0.7 for a metal's p."}, "notes": ["Our DFT code projects the states on free atoms' orbitals, made orthogonal by Löwdin's method, and our own script averages over energy, so counts and shares are approximate.", "A shell's centre is the mean energy of the middle 80% of its filled states, over all its element's atoms, and its marks are the means around their 10% and 90% points. Its count includes its share of the bonds, so a formally empty shell has one too.", "What a shell has below the lowest energy that is counted, as in the 2s bands of N, O and F, is left out, so its count can be short.", "Energies are from the valence-band top, and states are counted down to −12 eV. A shell may have gaps between its marks, so its centre is a mean and needn't be a level. Weight in a distant band can pull a mark far out, and the centre too.", "The shares of the highest filled and the lowest empty state are means over any states that are degenerate with them. Those within 0.3 eV can differ, since a flatter band nearby can outweigh that state.", "The rest of the states lies in shells that aren't named, such as most elements' outer s, or in no orbital, as between the atoms. Most metals' empty p shells aren't projected on, so their neighbours' counts and shares take in part of that weight.", "The remaining notes are on the crystal's structure and ground state.", "In a wide-gap oxide of Ti, V, Nb, Ta, Mo or W, the gap in r²SCAN is typically 0 to 15% below the measured edge of absorption, by our tests."], "structure": {"cell": {"a": 5.592, "b": 8.769, "c": 9.816, "beta": 93.44}, "sites": [["Li", "4e", 0, 0.1309, 0.25], ["Li", "4e", 0, 0.7483, 0.25], ["Nb", "8f", 0.2508, 0.4268, 0.0136], ["O", "8f", 0.0616, 0.0455, 0.6172], ["O", "8f", 0.079, 0.4212, 0.6007], ["O", "8f", 0.194, 0.2493, 0.1245]], "relaxed_in": "r²SCAN", "starting_structure": "a calculated one from the Materials Project"}, "values": {"filled_shells": {"Nb 4d": {"electrons_per_atom": 2.5, "centre_eV": -3.4, "lower_mark_eV": -4.3, "upper_mark_eV": -1.6}, "O 2p": {"electrons_per_atom": 4.9, "centre_eV": -1.91, "lower_mark_eV": -4.0, "upper_mark_eV": -0.4}}, "shares_within_0.3_eV_of_the_valence_band_top_percent": {"O 2p": 96, "Nb 4d": 2, "the rest": 3}, "shares_within_0.3_eV_of_the_conduction_band_bottom_percent": {"Nb 4d": 78, "O 2p": 18, "the rest": 4}, "shares_of_the_highest_filled_state_percent": {"O 2p": 97, "Nb 4d": 1, "the rest": 2}, "shares_of_the_lowest_empty_state_percent": {"Nb 4d": 81, "O 2p": 14, "the rest": 5}}, "ground_state": {"method": "r²SCAN", "program": "our DFT code", "energy_above_hull_meV_per_atom": 54, "magnetic_order": "none"}, "notes_on_the_results": {"notes": ["The remaining notes are on the crystal's structure and ground state.", "The crystal lies 54 meV per atom above another structure of this formula, a measured one (COD 2101175) in space group R3c."]}, "run_times": {"this_property": ["Our DFT code, r²SCAN single point with density of states (20 atoms, 108 k-points, 864-point k-mesh for the density of states): 31 s on 16 vCPUs (AMD EPYC)."]}}